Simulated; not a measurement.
{"material": "amorphous La₂Hf₂O₇", "defect": "Mg in place of La", "method": "These results are calculated by density functional theory, in the hybrid HSE06 unless a key names another functional. The film is modelled by 6 periodic cells, with no surface, which were chosen from 8 for a low energy and a wide gap. First the learned potential PET-MAD-S 1.6 quenched them from the melt at about 80 K/ps, with springs to keep hot anions from pairing. r²SCAN then aged each by keeping whichever of over 100 local disturbances lowered it, and r²SCAN+rVV10 relaxed it to zero stress. Plain r²SCAN then relaxed its atoms once more. Each site is a random La atom of a cell. The film only relaxes about the defect, and isn't melted or annealed with it, so an impurity that was there during growth may be bonded otherwise. Our plane-wave PAW DFT code relaxed each charge at fixed volume and spin, first in r²SCAN (500 eV) from distorted starts and from the neighbouring charges' structures, and then in HSE06 (450 eV) from the best of those, at Γ. Spin–orbit coupling and zero-point motion are left out. Charged cells have Kumagai and Oba's correction, and vertical levels that of Gake et al., both in our own code, with the film's dielectric constants from perturbation theory in r²SCAN, at Γ in one to three of its cells.", "known_error": "In our tests, mostly on vacancies, H and main-group guests in oxides and nitrides, a site's thermodynamic level in HSE06 moved by 0.05 eV in VASP at the same structures (root mean square), by 0.2 in a cell four times as large, and by 0.2 with 60% more starts, which moved a mean of six sites by 0.1. Most hardly moved, and a few by 1 eV or more. Those starts moved HSE06's vertical levels by 0.4 eV, and formation energies in both HSE06 and r²SCAN by 0.2, apart from two sites in Si₃N₄. Where we compared them, HSE06's gaps of such cells lay from about 1.5 eV under measured ones (SiO₂ and AlN) to about 1 over (Nb₂O₅), so whether a level near an edge is in a real film's gap isn't settled.", "check_against_measurements": "In HSE06, eleven vertical levels in amorphous oxides were 0.9 eV from measured absorption, photoemission and detrapping energies (root mean square), which misses our bar of 0.6, though an absorption also has the attraction that these leave out. The error in a change was 1.2 eV, against 2.1 for predicting none. HSE06's thermodynamic levels in two silicate glasses failed against redox potentials in melts: under 80% of pairs were in order, and changes were worse than predicting none. A melt compensates each charge and these cells don't, and the errors follow the defect's charge, by about 1 eV for each unit.", "definitions": "A level is the Fermi level at which two relaxed charges are equal in energy, whatever barrier lies between them. A vertical level keeps the atoms of its first charge, and has no attraction between electron and hole. Each method's edges are its own highest filled and lowest empty levels of the same cell with nothing added. They can be tail states, and they and the film's own traps can lie on the miscoordinated atoms that a fast quench leaves. U is the level at which a charge gains an electron less that at which it loses one. It is given only at sites where every carrier is on or beside the defect, and the spin on the Mg changes in both steps with no bond between anions made or broken, so its mean needn't be the difference of the mean levels. A carrier counts as spread if under about half of it lies in a sphere of 15 atoms' volume. So small a cell can't hold a shallow, hydrogen-like state. A state with no unpaired electron is spin-restricted. Each method has its own state of each charge, which is the lowest that it found, except that one with a spread carrier has to be 0.7 eV lower to count, and one with a carrier trapped elsewhere 0.5 eV. Charges that weren't tried can be lower, as the film itself can trap further carriers. A bond is any contact within 0.45 Å of the covalent radii's sum that no third atom bridges at over 80°. Formation energies have the Fermi level at the method's own valence edge, and exchange atoms with hcp Mg and double hcp La. They leave out what the glass itself gained, where undoing the defect shows a gain. If the Mg held all the change, its formal valence would be the charge plus 3. An atom's spin or share is that in its Voronoi cell.", "charges_tried": ["0", "−1"], "site": "3 of 6", "place_angstrom": [5.7, 1.19, 7.35], "bonds_of_the_La_that_was_there_in_r2scan": "O at 2.36, O at 2.36, O at 2.40, O at 2.53, O at 2.54, O at 2.57, O at 2.60, O at 2.95 Å", "the_host_cells_atoms_by_number_of_bonds_in_r2scan": {"Hf": {"5": 3, "6": 16, "7": 1}, "La": {"5": 1, "6": 3, "7": 7, "8": 8, "9": 1}, "O": {"3": 20, "4": 47, "5": 3}}, "structure_before_relaxing_made_from_the_r2scan_host": {"lattice_angstrom": [[11.878, 0.213, 0.035], [0.215, 11.761, 0.107], [0.031, 0.102, 11.601]], "positions_angstrom": {"Hf1": [8.32, 0.22, 1.72], "Hf2": [8.9, 5.42, 9.93], "Hf3": [9.6, 3.2, 1.26], "Hf4": [8.86, 8.99, 3.37], "Hf5": [3.09, 10.81, 6.84], "Hf6": [11.25, 7.83, 5.2], "Hf7": [8.63, 0.11, 5.78], "Hf8": [8.34, 3.37, 7.38], "Hf9": [8.2, 1.29, 10.08], "Hf10": [3.01, 11.13, 1.53], "Hf11": [10.87, 5.51, 7.36], "Hf12": [6.69, 7.65, 9.82], "Hf13": [4.72, 1.98, 1.8], "Hf14": [6.96, 2.97, 3.93], "Hf15": [0.87, 2.73, 1.65], "Hf16": [2.46, 3.64, 7.59], "Hf17": [12.36, 8.85, 8.2], "Hf18": [5.81, 8.55, 2.03], "Hf19": [3.46, 4.99, 1.31], "Hf20": [4.3, 4.86, 4.51], "La21": [11.92, 11.23, 11.11], "La22": [5.98, 11.13, 4.28], "La23": [7.05, 5.65, 1.49], "La24": [11.6, 6.52, 1.8], "La25": [3.09, 8.28, 11.35], "La26": [5.18, 4.05, 9.68], "La27": [0.02, 12.08, 7.2], "La28": [9.1, 9.24, 11.42], "La29": [11.3, 2.83, 9.51], "La30": [7.27, 6.34, 5.54], "La31": [2.79, 1.07, 9.82], "La32": [2.66, 8.25, 4.17], "La33": [1.42, 5.57, 10.1], "La34": [-1.32, 3.19, 4.52], "La35": [8.71, 8.99, 7.62], "La36": [4.11, 7.35, 7.68], "La37": [5.72, 10.82, 10.55], "La38": [2.62, 1.7, 4.64], "La39": [11.44, -0.19, 3.33], "O40": [7.03, 1.4, 5.2], "O41": [1.76, 3.27, 9.64], "O42": [10.84, 7.6, 7.4], "O43": [2.39, 10.52, -0.37], "O44": [8.33, 1.93, 0.34], "O45": [7.36, 10.03, 2.22], "O46": [9.73, 1.57, 2.54], "O47": [10.02, 0.65, 9.77], "O48": [0.94, 5.0, 7.61], "O49": [10.21, 10.87, 1.39], "O50": [0.65, 0.71, 9.46], "O51": [1.02, 7.27, 0.22], "O52": [3.57, 5.73, 11.05], "O53": [6.6, 7.38, 7.77], "O54": [8.24, 3.83, 5.38], "O55": [6.61, 1.35, 2.47], "O56": [8.28, 1.33, 7.6], "O57": [9.63, 7.95, 1.83], "O58": [4.84, 8.41, 9.79], "O59": [9.13, 5.0, 0.32], "O60": [3.68, 9.11, 6.22], "O61": [1.93, 9.9, 2.62], "O62": [4.82, 9.22, 3.61], "O63": [3.64, 5.18, 8.39], "O64": [3.09, 3.83, 5.69], "O65": [1.45, 10.37, 8.0], "O66": [6.83, 5.65, 10.36], "O67": [10.8, 9.4, 4.0], "O68": [7.43, 9.58, 9.54], "O69": [8.7, 3.3, 9.53], "O70": [5.19, 3.88, 1.0], "O71": [4.59, 9.8, 0.91], "O72": [10.36, 1.11, 5.24], "O73": [10.9, 5.29, 9.55], "O74": [10.77, 5.75, 5.37], "O75": [11.31, 2.68, 0.22], "O76": [8.23, 3.85, 2.61], "O77": [10.13, 10.65, 6.89], "O78": [1.21, 0.68, 1.27], "O79": [7.32, 10.61, 6.35], "O80": [3.87, 0.41, 2.86], "O81": [4.89, 2.86, 3.86], "O82": [4.78, 6.4, 5.62], "O83": [0.61, 7.05, 3.71], "O84": [8.97, 8.03, 5.23], "O85": [11.13, 9.45, 9.7], "O86": [3.12, 5.68, 3.22], "O87": [3.99, 2.48, 8.36], "O88": [1.44, 4.62, 0.89], "O89": [6.41, 3.6, 7.66], "O90": [7.94, 11.42, 11.49], "O91": [1.64, 11.42, 5.45], "O92": [8.78, 5.41, 7.77], "O93": [8.81, 7.41, 9.81], "O94": [6.26, 4.95, 3.9], "O95": [1.96, 7.69, 9.03], "O96": [2.93, 2.95, 2.04], "O97": [4.73, 6.87, 1.54], "O98": [4.23, 11.32, 8.5], "O99": [11.12, 4.16, 2.37], "O100": [0.59, 2.06, 3.55], "O101": [10.52, 3.43, 7.15], "O102": [0.98, 8.34, 6.09], "O103": [6.22, 1.19, 9.64], "O104": [4.39, 12.73, 11.95], "O105": [6.98, 8.09, 11.87], "O106": [1.58, 1.91, 6.97], "O107": [7.24, 7.52, 3.21], "O108": [8.74, 11.14, 3.92], "O109": [4.19, 0.26, 5.72], "Mg110": [5.7, 1.19, 7.35]}}, "gap_in_hse06_ev": 5.34, "gap_in_r2scan_ev": 4.25, "levels": [{"charges": "0/−1", "above_valence_edge_in_hse06_ev": 0.68, "below_conduction_edge_in_hse06_ev": 4.67, "above_valence_edge_in_r2scan_ev": -0.01, "notes_on_hse06": ["Here the spin changes on the atoms beside the Mg, and hardly on the Mg itself."]}], "vertical_levels": [{"from_charge": "0", "to_charge": "−1", "above_valence_edge_in_hse06_ev": 2.36, "below_conduction_edge_in_hse06_ev": 2.98}], "states_in_hse06": [{"charge": "0", "unpaired_electrons": 1, "carriers": "on or beside the defect", "lowest_of_the_charges_tried_at_fermi_levels": "below 0.68 eV", "formation_energy_in_r2scan_ev": 5.44, "bonds_of_the_added_Mg": "O at 1.96, O at 2.00, O at 2.06, O at 2.15, O at 2.17 Å", "atoms_with_most_spin": [{"atom": "O89", "spin": 0.81, "from_the_added_atom_angstrom": 2.2, "bonds": "Hf at 2.12, Mg at 2.17, La at 2.71 Å"}, {"atom": "O103", "spin": 0.16, "from_the_added_atom_angstrom": 2.0, "bonds": "Mg at 2.00, Hf at 2.02, La at 2.43 Å"}], "other_minima": [{"uncorrected_energy_over_this_in_hse06_ev": -0.46, "unpaired_electrons": 1, "carriers": "some trapped elsewhere in the film"}, {"uncorrected_energy_over_this_in_hse06_ev": 0.06, "unpaired_electrons": 1, "carriers": "some trapped elsewhere in the film"}, {"uncorrected_energy_over_this_in_hse06_ev": 0.16, "unpaired_electrons": 1, "carriers": "some trapped elsewhere in the film"}], "unpaired_electrons_tried_in_either_method": [1], "starts": {"HSE06": 4, "r²SCAN": 10}, "largest_force_ev_per_angstrom": 0.02, "relaxed_positions_of_atoms_that_moved_over_0.15_angstrom": {"Hf5": [3.17, 10.86, 6.98], "Hf8": [8.44, 3.19, 7.35], "La22": [5.95, 11.21, 4.49], "La26": [5.0, 4.11, 9.86], "La31": [2.67, 1.15, 10.04], "La32": [2.61, 8.45, 4.21], "La39": [11.29, -0.23, 3.25], "O40": [7.21, 1.33, 5.16], "O56": [8.73, 1.23, 7.5], "O59": [8.99, 4.95, 0.29], "O61": [1.86, 10.07, 2.66], "O66": [6.76, 5.61, 10.24], "O72": [10.46, 1.04, 5.15], "O77": [10.26, 10.53, 6.84], "O78": [1.42, 0.85, 1.01], "O79": [7.51, 10.39, 6.11], "O82": [4.89, 6.32, 5.7], "O87": [3.87, 2.5, 8.53], "O89": [6.35, 3.07, 7.76], "O91": [1.83, 11.44, 5.56], "O98": [4.18, 11.46, 8.68], "O103": [6.35, 1.1, 9.28], "O106": [1.46, 2.03, 6.9], "O108": [8.93, 11.13, 3.81], "O109": [4.32, 0.44, 6.01], "Mg110": [5.14, 1.27, 7.7]}}, {"charge": "−1", "unpaired_electrons": 0, "lowest_of_the_charges_tried_at_fermi_levels": "above 0.68 eV", "formation_energy_in_r2scan_ev": 5.43, "correction_included_in_hse06_ev": 0.26, "bonds_of_the_added_Mg": "O at 1.97, O at 2.02, O at 2.09, O at 2.15 Å", "unpaired_electrons_tried_in_either_method": [0], "starts": {"HSE06": 2, "r²SCAN": 8}, "largest_force_ev_per_angstrom": 0.035, "relaxed_positions_of_atoms_that_moved_over_0.15_angstrom": {"Hf5": [3.23, 10.88, 7.03], "La22": [5.94, 11.21, 4.49], "La31": [2.71, 1.19, 10.04], "La32": [2.66, 8.43, 4.24], "La39": [11.27, -0.22, 3.26], "O56": [8.55, 1.28, 7.54], "O60": [3.82, 9.23, 6.28], "O61": [1.88, 10.08, 2.71], "O78": [1.38, 0.82, 0.99], "O79": [7.51, 10.39, 6.11], "O87": [3.84, 2.47, 8.41], "O89": [6.31, 3.39, 7.56], "O91": [1.87, 11.48, 5.63], "O98": [4.12, 11.4, 8.77], "O103": [6.28, 1.11, 9.35], "O106": [1.3, 2.16, 6.78], "O108": [8.91, 11.14, 3.83], "O109": [4.35, 0.47, 6.05], "Mg110": [5.33, 1.47, 7.6]}}]}